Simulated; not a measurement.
{"formula": "BaLa2Te4", "space_group": "Cmcm", "property": "surface energy and band edges", "of": {"face": "(1 0 0)", "termination": "BaLa2Te4, with BaLa2Te4 at 2.32 Å beneath it as cut"}, "method": {"name": "r²SCAN+rVV10 on a slab, with HSE06 for the band edges that are marked so", "program": "dft", "known_error": "In our tests on ten faces, ionisation energies were on average 0.4 eV off in HSE06 and 0.8 in r²SCAN, and up to 1.1 and 1.7 too low (MgO), and seven faces' affinities 0.3 and 0.4 eV off on average, and up to 0.9 and 1.2; the surface energy is untested."}, "notes": ["The band edges are the crystal's own, and leave out the face's states in the gap.", "The cut breaks 6.7 La–Te (3.21 to 3.26 Å) and 5.1 Ba–Te (3.41 to 3.58 Å) bonds per nm², for the two new faces together.", "The slab is bare and stoichiometric. A learned potential (PET-OMat) chose its cut and starting positions, from which r²SCAN+rVV10 relaxed it, with its middle held. A reconstruction may have been missed.", "The remaining notes are on the crystal's structure and ground state.", "Without spin–orbit coupling, a narrow gap in r²SCAN+rVV10 of a compound of Sb, Te, Hg or Tl can be too wide as well as too narrow.", "With spin–orbit coupling a gap in r²SCAN+rVV10 is usually too narrow, so it needn't be nearer the real one than the gap without."], "caution": "Some of these results are doubtful; see the notes after them.", "structure": {"cell": {"a": 4.644, "b": 15.161, "c": 15.645}, "sites": [["Ba", "4c", 0, 0.1117, 0.25], ["La", "8f", 0, 0.3654, 0.0671], ["Te", "4a", 0, 0, 0], ["Te", "4c", 0, 0.4468, 0.25], ["Te", "8f", 0, 0.2707, 0.6182]], "relaxed_in": "r²SCAN+rVV10", "starting_structure": "a calculated one from the Alexandria database", "slab": {"atoms": 112, "thickness_A": 18.6, "surface_cell": {"a": 15.16, "b": 15.64, "gamma": 90.0}}}, "values": {"surface_energy_J_per_m2": 0.72, "ionisation_energy_eV": 5.35, "electron_affinity_eV": 4.28, "ionisation_energy_hse06_eV": 5.49, "electron_affinity_hse06_eV": 4.19, "gap_at_face_eV": 0.91, "filled_surface_states_above_valence_top_eV": 0.15, "tensile_surface_stress_averaged_over_directions_N_per_m": 0.3, "outer_atoms_move_out_from_slab_middle_A": {"Ba": -0.1, "Te": {"least": -0.04, "greatest": 1.17}, "La": -0.33}}, "ground_state": {"method": "r²SCAN+rVV10", "program": "dft", "energy_above_hull_meV_per_atom": 46, "magnetic_order": "none"}, "notes_on_the_results": {"notes": ["Relaxing moves Te atoms by up to 2.3 Å, so the values are of a face that has rearranged, and may no longer end as it was cut.", "The values leave out spin–orbit coupling, which takes the crystal's gap from 1.07 to 0.88 eV, and can move both band edges.", "The remaining notes are on the crystal's structure and ground state.", "The crystal lies 46 meV per atom above another structure of this formula, one built by analogy in space group I-42d."]}, "run_times": {"this_property": ["The learned potential PET-OMat, first guess at the structure, which DFT may not use (14 atoms): 8 s on 4 vCPUs (Intel Xeon).", "The learned potential PET-OMat, screening and relaxations of candidate slabs, 3 runs (at most 128 atoms): from 78 s (1 face) to 6.5 min (13 faces) on 16 vCPUs (AMD EPYC), summing to 9.1 min.", "r²SCAN+rVV10 single point, 15 runs: from 17 s (14 atoms, 44 k-points) to 4.0 min (112 atoms, 4 k-points, cell with vacuum) on 16 vCPUs (Intel Xeon), summing to 14 min.", "r²SCAN+rVV10 single point, 3 runs (14 atoms): from 33 s (16 k-points, cell with vacuum) to 41 s (32 k-points) on 4 vCPUs (Intel Xeon), summing to 1.8 min.", "r²SCAN+rVV10 relaxation in a fixed cell, 8 runs (cell with vacuum): from 18 s (14 atoms, 16 k-points, 5 steps) to 4.5 min (112 atoms, 4 k-points, 7 steps) on 16 vCPUs (Intel Xeon), summing to 15 min.", "r²SCAN+rVV10 single point with band energies, 4 runs (cell with vacuum): from 1.9 min (28 atoms, 28 k-points, bands at 26 k-points) to 8.7 min (112 atoms, 4 k-points, bands at 12 k-points) on 16 vCPUs (Intel Xeon), summing to 22 min.", "r²SCAN+rVV10 single point with band energies, 2 runs (14 atoms, bands at 1 k-point): 17 s (12 k-points) and 37 s (48 k-points) on 4 vCPUs (Intel Xeon).", "HSE06 single point with band energies (14 atoms, 24 k-points, bands at 1 k-point): 24 s on 32 vCPUs (Intel Xeon).", "HSE06 single point, 4 runs (cell with vacuum): from 86 s (14 atoms, 16 k-points) to 3.4 min (28 atoms, 8 k-points) on 16 vCPUs (Intel Xeon), summing to 8.7 min.", "Together these used 19 vCPU-hours.", "These runs were for 4 cuts of its faces together."]}}